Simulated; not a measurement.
{"formula": "Hf3ZrS8", "space_group": "R-3m", "property": "point defect", "of": {"defect": "interstitial S"}, "method": {"name": "r²SCAN+rVV10 supercell at one k-point, searched from several starting structures in PBEsol, corrected for its size, and set against HSE06's band edges", "program": "VASP 6.6.1, with our DFT code for the band edges and the permittivity, and pydefect 0.10.1 for the correction"}, "notes": ["Charges from 0 to −2 were calculated, in a supercell of 48 atoms whose images lie 10.3 Å apart. There, at one mean-value k-point, away from Γ, VASP relaxed nine defect structures with PBEsol, and then, with r²SCAN+rVV10, the best at each charge that the defect held. A relaxation stops, often at its first step in the second functional, once it is predicted to gain under 4 meV more in the first or 8 meV in the second, and that gain is counted. One that runs out of steps may have up to 50 meV left. The size correction (after Kumagai and Oba) uses a static permittivity of 5 to 38 by axis.", "Only its likeliest places were calculated, so a lower one may have been missed. Only the nearest neighbours are listed, so longer bonds may be left out.", "The remaining notes are on the crystal's structure and ground state.", "The gap in r²SCAN+rVV10 is typically 20 to 30% too narrow, by our tests."], "caution": "Some of these results are doubtful; see the notes after them.", "structure": {"cell": {"a": 7.289, "c": 18.011}, "sites": [["Hf", "9d", 0.5, 0, 0.5], ["Zr", "3b", 0, 0, 0.5], ["S", "6c", 0, 0, 0.2463], ["S", "18h", 0.1653, 0.8347, 0.0868]], "relaxed_in": "r²SCAN+rVV10", "starting_structure": "a calculated one from the Alexandria database"}, "values": {"host_band_gap_eV": 1.7, "stable_charges": [0], "further_charges_may_be_stable": true, "transition_levels": [], "formation_energy_with_fermi_level_at_valence_band_top_eV": {"0": 1.45, "-2": 4.95}, "formation_energy_with_fermi_level_in_mid_gap_eV": 1.45, "growth_for_these_energies": {"favours_the_defect": "most", "chemical_potentials_from_elements_at_0_K_eV": {"S": -0.37}, "in_equilibrium_with": ["the phases into which the crystal would decompose, in its place", "solid ZrS₂ from the Materials Project", "solid ZrS₃ from the Materials Project"]}, "opposite_growth": {"chemical_potentials_from_elements_at_0_K_eV": {"S": -1.3}, "in_equilibrium_with": ["the phases into which the crystal would decompose, in its place", "solid ZrS₂ from the Materials Project", "solid Zr₅S₈ (structure by analogy)"], "adds_to_formation_energy_eV": 0.93}}, "ground_state": {"method": "r²SCAN+rVV10", "program": "our DFT code", "energy_above_hull_meV_per_atom": 8, "magnetic_order": "none"}, "notes_on_the_results": {"notes": ["Aligned by the mean electrostatic potential, HSE06's valence-band top lies 0.31 eV below r²SCAN+rVV10's, and its conduction-band bottom 0.18 eV above r²SCAN+rVV10's, whose gap is 1.21 eV with the supercell's settings. These values leave out spin–orbit coupling, which hardly changes the ground state's gap. Unless it is said below, a deep level stays put while those edges move, so its depth changes by that edge's shift.", "The defect is neutral at every Fermi level, with no level in the gap. No negative state was found to be stable in the gap (though the crossing (0/−2) lies only 0.05 eV inside the conduction band).", "At a charge of 0, it has 1 S at 2.05 Å, and one S atom has moved 1.2 Å away from it.", "At a charge of −2 it or the atoms near it can rearrange, but the best such structure that was found misses being stable by 0.10 eV where it comes nearest: it has 2 Hf at 2.52 Å, 1 Zr at 2.52 Å and 3 S at 2.64 to 2.68 Å.", "These energies put the crystal 8 meV per atom above its competing phases of other formulas, which is within the functional's error, so it is taken as level with them, which narrows the chemical potentials' range or fixes them. From its element at 0 K, whatever else that would form, it costs 0.37 eV less.", "No run was made at a positive charge, since the search stops where PBEsol shows no level of the defect's own for more holes, so such a state isn't ruled out. Not every starting structure settled in the search for a distortion that traps a hole at a charge of −2, so a lower state at a charge of −1 may have been missed.", "These further numbers aren't settled. At a charge of −1 the search for a trapped hole found one that is bound by 1.09 eV, but only 20% of it lies on its leading atom. The distortion that traps the hole costs 0.57 eV, so that its light would peak at 0.04 eV."], "on_the_method": {"known_error": "This sort of defect wasn't checked systematically, but donors' levels deeper than 0.1 eV were 0.4 eV from measured ones on average, and anion vacancies' 0.6 eV; formation energies were 0.5 eV off for Schottky and Frenkel pairs, nearly all in halides, and a like calculation of neutral oxygen vacancies was 0.8 eV off."}}, "run_times": {"this_property": ["Our DFT code, r²SCAN single point, 2 runs (12 atoms): 9 s (50 k-points) and 12 s (5×5×5 k-mesh) on 4 vCPUs (AMD EPYC).", "Our DFT code, r²SCAN single point with band energies, 2 runs (12 atoms, 50 k-points): 11 s (bands at 11 k-points) and 16 s (bands at 33 k-points) on 4 vCPUs (AMD EPYC).", "Our DFT code, HSE06 single point with band energies (12 atoms, 4×4×4 k-mesh, bands at 1 k-point): 67 s on 16 vCPUs (AMD EPYC).", "Our DFT code, r²SCAN single point with band energies (12 atoms, 4×4×4 k-mesh, bands at 4 k-points): 7 s on 4 vCPUs (AMD EPYC).", "Our DFT code, r²SCAN DFPT Γ-point phonons, permittivity and Born charges with their ground state (12 atoms, 108 k-points, 6×6×6 k-mesh for the density and further k-points of its own for the field's response): 78 s on 16 vCPUs (AMD EPYC).", "pydefect, finite-size charge corrections, 12 runs: 2 to 5 s each on 4 vCPUs (AMD EPYC), summing to 36 s.", "Its runs, timed or not, include those on the perfect crystal, and any on an element, but not those behind its hull of competing phases."]}}